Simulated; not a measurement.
{"formula": "Co5Pd", "space_group": "C2/m", "property": "magnetic ground state among collinear orders", "method": {"name": "r²SCAN", "program": "dft", "known_error": "On metals of V to Ni other than oxides and halides in our tests, it told rightly whether a magnet has a net moment or is an antiferromagnet in 82 of 96, made strong magnets' net moments 14% too large on average, and gave moments to 13 of 22 that have no magnetic order. Its competing phases and elements may have used any of our builds. Put on one zero, their energies agreed within 0.13 meV per atom in nine of ten, but about one magnetic run in fifty ended in another state."}, "notes": ["The moments are spins alone, and a site's is that within a sphere whose radius is about 0.4 of its atom's shortest bond.", "A label such as Co1 counts that element's sites, in the structure's order.", "Moments that are too large can reverse the polarisation's sign, as they do in iron.", "r²SCAN puts the magnetic metals Cr, Fe and Co too low in energy beside many of their compounds, so one that has been made can seem unstable, most of all where that element is among its competing phases.", "In our tests r²SCAN made most magnetic metals' net moments too large, a few by over half. A weak moment can be several times too large, and even a large one may not be real."], "caution": "Some of these results are doubtful; see the notes after them.", "structure": {"cell": {"a": 8.067, "b": 3.551, "c": 5.133, "beta": 108.37}, "sites": [["Co", "2a", 0, 0, 0], ["Co", "4i", 0.3268, 0, 0.1552], ["Co", "4i", 0.3349, 0, 0.6815], ["Pd", "2c", 0, 0, 0.5]], "relaxed_in": "r²SCAN", "starting_structure": "a calculated one from the Alexandria database"}, "values": {"magnetic_order": "ferromagnetic", "kind_of_order_is_decided_in_this_method": true, "net_moment_μB_per_formula_unit": 9.82, "magnetisation_T": 1.64, "site_moments_μB": {"Co1": 2.03, "Co2": 1.98, "Co3": 2.07, "Pd": 0.31}, "spin_polarisation_at_fermi_level_percent": -67, "list_of_orders": [{"order": "parallel spins", "energy_meV_per_magnetic_atom": 0}, {"order": "spins opposed in none of the Co2–Co2 pairs at 2.45 Å, none of the Co2–Co3 pairs at 2.45 Å, none of the Co1–Co3 pairs at 2.50 Å and all of the Co3–Co3 pairs at 2.63 Å", "energy_meV_per_magnetic_atom": 89}, {"order": "spins opposed in none of the Co2–Co2 pairs at 2.45 Å, none of the Co2–Co3 pairs at 2.45 Å, all of the Co1–Co3 pairs at 2.50 Å and none of the Co3–Co3 pairs at 2.63 Å", "energy_meV_per_magnetic_atom": 202}, {"order": "spins opposed in all of the Co2–Co2 pairs at 2.45 Å, none of the Co2–Co3 pairs at 2.45 Å, none of the Co1–Co3 pairs at 2.50 Å and none of the Co3–Co3 pairs at 2.63 Å", "energy_meV_per_magnetic_atom": 232}]}, "ground_state": {"method": "r²SCAN", "program": "dft", "energy_above_hull_meV_per_atom": 60}, "notes_on_the_results": {"notes": ["By their coarse meshes of k-points, the list's energies can be several meV off.", "The polarisation is averaged over about 0.1 eV, and is negative since it favours the minority spin.", "This is the lowest state found from 28 collinear starts. The list's distances and energies, per Co, are from rougher runs with fewer k-points, on the structure relaxed from parallel spins. With the two compared states relaxed and with the full k-points, the best other state lies 75 meV per Co higher. The list leaves out further states, from +230 up."]}}